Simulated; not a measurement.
{"formula": "EuSnSi3O9", "space_group": "P-6c2", "property": "Mössbauer parameters", "of": {"nucleus": "151Eu"}, "method": {"name": "r²SCAN", "program": "dft", "known_error": "In our tests its isomer shifts missed 26 measured ones by 1.3 mm/s on average, of a range of 14."}, "notes": ["The parameters are for atoms at rest. Velocities are for the γ ray of 21.54 keV. The coupling is eQVzz, for the ground level's tabulated quadrupole moment Q of +903 mb (Stone, IAEA, INDC(NDS)-0833, 2021).", "The isomer shift is against EuF₃, from the density at the nucleus by a straight line that is fitted to the measured shifts of 26 sites. It spreads the shifts of Eu(II) about half as widely again as they are measured. For Eu(III) it has held only in oxides and a fluoride. Beside Cl and Br, r²SCAN left that ion partly divalent, and its shift 4 mm/s too low. We haven't compared this nucleus's calculated couplings with measured ones.", "Spin–orbit coupling is left out, which can move the gradients at and beside Eu and Sn. In our tests it moved some heavy elements' by next to nothing, and Bi's in Bi₂Se₃ by over half.", "The gradients are those of the magnetic state, whose order, uneven filling of the orbitals or slight distortion can give a site a gradient or an asymmetry that the structure's symmetry forbids.", "The remaining notes are on the crystal's structure and ground state.", "r²SCAN can make the volume of a compound of divalent Eu 5% too small.", "r²SCAN puts europium's filled 4f states too high, so the real gap may be much wider than r²SCAN's.", "With spin–orbit coupling a gap in r²SCAN is usually too narrow, so it needn't be nearer the real one than the gap without.", "r²SCAN can choose the wrong magnetic order, or give one to a crystal that really has none."], "caution": "The crystal's structure or ground state is in some doubt; see the notes after the results.", "structure": {"cell": {"a": 6.609, "c": 9.894}, "sites": [["Eu", "2a", 0, 0, 0], ["Sn", "2c", "1/3", "2/3", 0], ["Si", "6k", 0.4368, 0.0501, 0.25], ["O", "6k", 0.4161, 0.2864, 0.25], ["O", "12l", 0.0872, 0.3956, 0.1133]], "relaxed_in": "r²SCAN", "starting_structure": "a guess, made by putting other elements into another crystal's structure, and relaxing or resizing it with learned potentials"}, "values": {"sites": {"Eu": {"isomer_shift_mm_per_s": -15.2, "quadrupole_coupling_mm_per_s": 21.44, "Vzz_1e21_V_per_m2": 17.1, "asymmetry": 0, "Vzz_axis": "along c"}}}, "ground_state": {"method": "r²SCAN", "program": "dft", "energy_above_hull_meV_per_atom": 15, "magnetic_order": "ferromagnetic", "kind_of_order_is_decided_in_this_method": false}, "notes_on_the_results": {"notes": ["No hyperfine field is given, since in our tests at Eu and Gd its contact part was 3 to 8 times the whole measured field.", "The remaining notes are on the crystal's structure and ground state.", "Going by its formulas, the lowest mixture of competing phases holds more trivalent Eu than the crystal does. r²SCAN binds that ion too weakly, and so puts the crystal too low against that mixture.", "The magnetic order is undecided, since the lowest states are too close to rank with confidence."]}, "run_times": {"this_property": ["r²SCAN single point with electric field gradients (28 atoms, 144 k-points, spin-polarised): 53 s on 16 vCPUs (Intel Xeon)."]}}